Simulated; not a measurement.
{"formula": "La5P4O", "space_group": "I4", "property": "relaxed structure and formation energy", "method": {"name": "r²SCAN+rVV10", "program": "dft"}, "notes": ["A learned potential took the relaxation's first steps, and DFT finished it. No distortion of lower symmetry was looked for, except any that an order of spins or orbitals brings, so the crystal may be unstable against one.", "The hull is built from a list of measured and predicted phases of these elements, in the same method. Most of those were relaxed by a learned potential and then loosely by DFT, which in a few left the potential's cell as it was.", "The states at the Fermi level are averaged over about 0.1 eV.", "A label such as La1 counts that element's sites, in the structure's order.", "The formation energy is relative to double hcp La, black P (measured enthalpies usually start from red P or else from white P, which lies higher) and O₂ molecules.", "Our list of phases has no other structure of this formula, so none was compared."], "structure": {"cell": {"a": 9.29, "c": 5.978}, "sites": [["La", "2a", 0, 0, 0], ["La", "8c", 0.0962, 0.2896, 0.4483], ["P", "8c", 0.0954, 0.3, 0.9483], ["O", "2a", 0, 0, 0.3888]], "relaxed_in": "r²SCAN+rVV10", "before_relaxation": {"source": "a calculated one from the Alexandria database", "space_group": "I4", "cell": {"a": 9.312, "c": 5.992}, "sites": [["La", "2a", 0, 0, 0], ["La", "8c", 0.097, 0.2912, 0.4462], ["P", "8c", 0.0961, 0.3004, 0.9462], ["O", "2a", 0, 0, 0.3826]]}}, "values": {"formation_energy_eV_per_atom": -2.032, "energy_above_hull_meV_per_atom": 50, "cohesive_energy_eV_per_atom": 5.85, "band_gap_eV": 0.0, "states_at_fermi_level_per_eV_per_atom": 0.23, "unenhanced_sommerfeld_coefficient_mJ_per_K2_per_mol_of_atoms": 0.55, "density_g_per_cm3": 5.37, "volume_Å3_per_atom": 25.8, "magnetic_order": "none", "dimensions_of_bonding": 3, "is_polar": true, "nearest_neighbours_Å": {"La–O": 2.32, "La–P": 2.94}, "neighbours": {"La1": "1 O at 2.32 Å and 4 P at 2.94 Å [LaOP₄ square pyramid]", "La2": "1 O at 2.86 Å and 5 P at 2.95 to 3.00 Å [LaOP₅ octahedron, angles 85 to 99°]", "P": "6 La at 2.94 to 3.00 Å", "O": "5 La (1 at 2.32 and 4 at 2.86 Å)"}, "shortest_distances_of_other_pairs_Å": {"La–La": 3.9}, "lowest_mixture_of_other_formulas": [{"formula": "LaP", "space_group": "Fm-3m", "share_of_atoms": 0.467, "formation_energy_eV_per_atom": -1.819, "structure_is_from": "the Materials Project"}, {"formula": "La6P5", "space_group": "C2/m", "share_of_atoms": 0.367, "formation_energy_eV_per_atom": -1.663, "structure_is_from": "Alexandria"}, {"formula": "La2O3", "space_group": "P-3m1", "share_of_atoms": 0.167, "formation_energy_eV_per_atom": -3.738, "structure_is_from": "the Materials Project"}], "energy_above_that_mixture_meV_per_atom": 50}, "notes_on_the_results": {"notes": ["Through its 4 P and 1 O, La1 shares edges with 8 La, and corners with 8 La (La–P–La 94 to 173°). Through its 5 P and 1 O, La2 shares edges with 11 La, and corners with 7 La (La–P/O–La 94 to 177°).", "The relaxed crystal is itself among the listed phases, one from Alexandria.", "No lower state came from starting with parallel spins."], "on_the_method": {"known_error": "On compounds with a large volume per atom in our tests, it missed measured formation enthalpies by 0.06 eV per atom and volumes by 1.7% on average. Its competing phases and elements may have used any of our builds. Put on one zero, their energies agreed within 0.13 meV per atom in nine of ten, but about one magnetic run in fifty ended in another state."}}, "run_times": {"relaxation_and_ground_state": ["The learned potential PET-MAD, first guess at the structure, which DFT may not use (10 atoms): 11 s on 4 vCPUs (AMD EPYC).", "r²SCAN+rVV10 single point, 2 runs (10 atoms): 13 s (160 k-points, light settings) and 14 s (32 k-points, spin-polarised) on 4 vCPUs (AMD EPYC).", "r²SCAN+rVV10 single point, 3 runs (10 atoms): from 8 s to 12 s (both of those: 160 k-points, spin-polarised, light settings) on 16 vCPUs (AMD EPYC), summing to 31 s.", "r²SCAN+rVV10 relaxation (10 atoms, 160 k-points, 4 steps): 11 s on 16 vCPUs (AMD EPYC).", "r²SCAN+rVV10 single point with band energies (10 atoms, 180 k-points, bands at 125 k-points): 18 s on 16 vCPUs (AMD EPYC).", "Together these used 19 vCPU-minutes."]}}